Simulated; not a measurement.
{"formula": "W12SiB6", "space_group": "Im-3", "property": "electric field gradients and quadrupole couplings", "method": {"name": "r²SCAN", "program": "dft", "known_error": "In our tests on 74 crystals, 83 quadrupole couplings of various elements lay typically 10% from the measured ones, and within 25% four times in five, though small ones can be far off."}, "notes": ["The gradients are for atoms at rest. Vzz is the tensor's principal value of largest size. A coupling is the size of eQVzz/h, for the isotope's tabulated quadrupole moment Q (Stone, IAEA, INDC(NDS)-0833, 2021).", "Spin–orbit coupling is left out, which can move the gradients at and beside W. In our tests it moved some heavy elements' by next to nothing, and Bi's in Bi₂Se₃ by over half.", "We haven't compared a gradient at W with measurement, so the known error doesn't cover it."], "caution": "Some of these results are doubtful; see the notes after them.", "structure": {"cell": {"a": 7.763}, "sites": [["W", "24g", 0, 0.1878, 0.294], ["Si", "2a", 0, 0, 0], ["B", "12e", 0.111, 0, 0.5]], "relaxed_in": "r²SCAN", "starting_structure": "a calculated one from the Alexandria database"}, "values": {"sites": {"W": {"Vzz_1e21_V_per_m2": 9.79, "asymmetry": 0.64}, "Si": {"Vzz_1e21_V_per_m2": 0.0}, "B": {"Vzz_1e21_V_per_m2": 0.66, "asymmetry": 0.1, "Vzz_axis": "along ⟨100⟩", "isotope": "11B", "quadrupole_coupling_size_MHz": 0.648, "highest_NQR_line_MHz": 0.324}}}, "ground_state": {"method": "r²SCAN", "program": "dft", "energy_above_hull_meV_per_atom": 116, "magnetic_order": "none"}, "notes_on_the_results": {"notes": ["Among the atoms of B, Vzz lies along 3 different directions.", "By Löwdin's projections, B's p orbital along the axis of Vzz holds 0.90 electrons, and the two across it 0.93 each on average. These counts move charge from anions to cations, so they compare only between sites with like neighbours, and to about 0.03 electron. In our tests an imbalance of under 0.2 electron followed the gradient poorly.", "At W, a coarser mesh of k-points may change the gradient by up to a quarter, or by 0.04 × 10²¹ V/m² where it is small."]}, "run_times": {"this_property": ["r²SCAN single point with electric field gradients, 2 runs (19 atoms): 5 s (8×8×8 k-mesh) and 12 s (864 k-points) on 16 vCPUs (Intel Xeon).", "r²SCAN single point (19 atoms, 8×8×8 k-mesh): 15 s on 16 vCPUs (Intel Xeon).", "Together these used 8.5 vCPU-minutes."]}}